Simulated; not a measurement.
{"formula": "GaP0.636As0.364", "space_group": "F-43m", "property": "random alloy", "of": {"alloy": "GaP1-xAsx", "x": 0.364}, "method": {"name": "r²SCAN on a special quasirandom cell of 110 atoms, at 0 K and without the entropy of mixing; the gap is HSE06's without spin–orbit coupling, self-consistent on one k-point, plus what a dense mesh adds in the end members, and with degenerate band edges averaged", "program": "The DFT code, and icet 4.0 for the arrangement", "known_error": "In our tests on 14 alloys of tetrahedral semiconductors, the gap (with spin–orbit coupling, where that was calculated) was on average 0.2 eV narrower than the measured one (mostly at low temperature); outside the nitrides the bowing was on average 0.1 eV off, and usually too small; and six alloys' interaction parameters lay on average 0.03 eV from those fitted to phase diagrams, usually above."}, "notes": ["A point with no name holds a band edge of an end member, and in the alloy may lie on a valley's slope.", "The distances are means over each shared site's 4 nearest atoms.", "Our list of phases has no other structure of this formula, so none was compared.", "Coordinates of k are in the reciprocal axes of the conventional cell."], "structure": {"cell": {"a": 5.528}, "sites": [["Ga", "4a", 0, 0, 0], [{"P": 0.636, "As": 0.364}, "4c", 0.25, 0.25, 0.25]], "relaxed_in": "r²SCAN", "starting_structure": "one between the relaxed GaP and GaAs, both begun in the structure of GaP, which is a measured one from the Crystallography Open Database"}, "values": {"band_gap_eV": 2.13, "band_gap_with_spin_orbit_eV": 2.07, "gap_type": "indirect", "valence_top_at": "Γ", "conduction_bottom_at": "near k = (0.85, 0, 0)", "least_direct_gap_eV": 2.23, "gaps_to_the_conduction_edge_at_other_points_eV": {"L": 2.19, "near k = (0.35, 0.35, 0.35)": 2.39}, "bowing_at_this_x_eV": 0.2, "end_members_gaps_in_this_structure_eV": {"GaP": 2.26, "GaAs": 1.35}, "mixing_energy_meV_per_atom": 5.7, "interaction_parameter_eV_per_shared_site": 0.049, "formation_energy_eV_per_atom": -0.494, "density_g_per_cm3": 4.59, "volume_Å3_per_atom": 21.11, "volume_above_vegards_law_percent": -0.1, "mean_nearest_neighbour_distances_Å": {"Ga–P": 2.37, "Ga–As": 2.44}}, "ground_state": {"method": "r²SCAN", "program": "dft", "energy_above_hull_meV_per_atom": 6}, "notes_on_the_results": {"notes": ["The gap with spin–orbit coupling is HSE06's, less the 0.06 eV that the coupling takes from r²SCAN's gap in this cell.", "The bowing is of the gap from Γ to near k = (0.85, 0, 0), which is 2.26 eV in GaP and 2.03 in GaAs.", "The structure is the supercell's average, in GaP's symmetry, and the atoms lie up to 0.10 Å from its sites. A learned potential took the relaxation's first steps, and DFT finished it.", "The formation energy is relative to α-Ga, black As (not its usual form) and black P (measured enthalpies start from red P or else from white P, which lies higher)."]}, "run_times": {"this_property": ["r²SCAN single point, 6 runs (2 atoms): from 1 s (9×9×9 k-mesh) to 9 s (440 k-points) on 4 vCPUs, summing to 26 s.", "r²SCAN relaxation, 2 runs (2 atoms, 3 steps): 2 s (7×7×7 k-mesh) and 3 s (6×6×6 k-mesh) on 4 vCPUs.", "r²SCAN relaxation (110 atoms, 2×2×2 k-mesh, 4 steps): 21 min on 16 vCPUs (AMD EPYC).", "r²SCAN single point with band energies, 7 runs (2 atoms): from 1 s (6×6×6 k-mesh, bands at 13 k-points) to 5 s (8×8×8 k-mesh, bands at 96 k-points) on 4 vCPUs, summing to 19 s.", "r²SCAN single point with band energies (110 atoms, 1 k-point, bands at 12 k-points): 18 min on 16 vCPUs (AMD EPYC).", "The learned potential PET-MAD, relaxations of the shaken end members, with the choice of their supercell (110 atoms): 67 s on 4 vCPUs (AMD EPYC).", "HSE06 single point with band energies, 4 runs (2 atoms, bands at 4 k-points): from 13 s (6×6×6 k-mesh) to 28 s (7×7×7 k-mesh) on 16 vCPUs (AMD EPYC), summing to 85 s.", "icet and the learned potential PET-MAD, search for a special quasirandom structure, and its relaxation to start DFT from (110 atoms): 59 s on 4 vCPUs (AMD EPYC).", "r²SCAN+SOC single point with band energies, 2 runs (2 atoms, 55 k-points, bands at 4 k-points): 11 to 14 s each on 4 vCPUs (AMD EPYC).", "r²SCAN+SOC single point with band energies (110 atoms, 1 k-point, bands at 2 k-points): 25 min on 32 vCPUs (Intel Xeon).", "HSE06 single point with unfolded bands (110 atoms, 1 k-point, bands at 4 k-points): 33 min on 32 vCPUs (AMD EPYC).", "Together these used 42 vCPU-hours.", "Its runs, timed or not, include those on its pure end members."]}}